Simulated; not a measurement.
{"formula": "MnGa2TeO8", "space_group": "Cmmm", "property": "effective masses", "method": {"name": "r²SCAN+U without spin–orbit coupling or phonons, as the bare bands' conductivity masses, averaged over each edge's carriers at 300 K", "program": "The DFT code and BoltzTraP2 26.3.1"}, "notes": ["A carrier's mass is the harmonic mean over directions.", "The distance to the next band is the least at one k-point, among the states within 0.1 eV of the edge.", "The moments are held in their order, which a real crystal may have lost at 300 K. Another order, even of nearly the same energy, can halve or double a heavy mass.", "These masses can depend strongly on the U, and with the same U two codes differed by a quarter in one of our tests. Real carriers in such a crystal may hop as small polarons, which are left out.", "The remaining notes are on the crystal's structure and ground state.", "In our tests on oxides, the gap in r²SCAN with a U missed measured ones by 0.5 eV on average, and was about as often too wide as too narrow.", "r²SCAN+U can choose the wrong magnetic order, or give one to a crystal that really has none."], "caution": "Some of these results are doubtful; see the notes after them.", "values": {"electron_mass_mₑ": 5.3, "electron_masses_by_direction_mₑ": {"along c": 2.7, "along b": 9.2, "along a": 11}, "electron_density_of_states_mass_mₑ": 8.3, "effective_density_of_conduction_states_at_300_K_per_cm3": 6e+20, "distance_to_the_next_conduction_band_of_its_spin_eV": 0.29, "hole_mass_mₑ": 1.8, "hole_masses_by_direction_mₑ": {"along a": 1.3, "along b": 2.1, "along c": 2.4}, "hole_density_of_states_mass_mₑ": 1.8, "effective_density_of_valence_states_at_300_K_per_cm3": 5.9e+19, "distance_to_the_next_valence_band_of_its_spin_eV": 0.36}, "structure": {"cell": {"a": 6.274, "b": 6.585, "c": 5.929}, "sites": [["Mn", "2a", 0, 0, 0], ["Ga", "4l", 0, 0.5, 0.2403], ["Te", "2d", 0, 0, 0.5], ["O", "4g", 0.2985, 0, 0], ["O", "4h", 0.3054, 0, 0.5], ["O", "8n", 0, 0.1883, 0.2505]], "relaxed_in": "r²SCAN+U (U = 1.7 eV on Mn)", "starting_structure": "a calculated one from the Alexandria database"}, "ground_state": {"method": "r²SCAN+U", "program": "dft", "energy_above_hull_meV_per_atom": 32, "magnetic_order": "antiferromagnetic"}, "notes_on_the_results": {"notes": ["The gap of these bands, 1.71 eV, is well under HSE06's, 2.97, but HSE06 can overstate the gaps of such compounds, so either may be the nearer.", "The magnetic cell is twice as large as the crystal's primitive cell. That folds the bands, so the next band can be the same one, brought from another wavevector."], "on_the_method": {"known_error": "We have no test on magnets or on bands as narrow as its electrons', whose masses depend strongly on the functional and the U, and whose real carriers often hop as small polarons."}}, "run_times": {"this_property": ["r²SCAN+U single point with band energies, 6 runs (24 atoms, 144 k-points, spin-polarised): from 13 s (bands at 1 k-point) to 63 s (bands at 236 k-points) on 16 vCPUs (AMD EPYC), summing to 4.3 min.", "BoltzTraP2, band interpolation and Boltzmann transport (24 atoms, 8 bands, 548 irreducible k-points): 6 s on 4 vCPUs (AMD EPYC).", "Together these used 69 vCPU-minutes."]}}